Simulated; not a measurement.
{"formula": "BiSb3Se6", "space_group": "P2_1/m", "property": "point defect", "of": {"defect": "Bi on Sb's site", "site": ["Sb", "2e", 0.3521, 0.25, 0.9323]}, "method": {"name": "HSE06 supercell at one k-point, with the atoms held where r²SCAN+rVV10 left them after a search in PBEsol, and corrected for its size", "program": "VASP 6.6.1, with our DFT code for the band gap and the permittivities, and pydefect 0.10.1 for the correction"}, "notes": ["Charges from +2 to −2 were calculated, in a supercell of 60 atoms whose images lie 11.9 Å apart. There, at one mean-value k-point, away from Γ, VASP relaxed 17 defect structures with PBEsol, and then, with r²SCAN+rVV10, the best at each charge that the defect held. A relaxation stops, often at its first step in the second functional, once it is predicted to gain under 4 meV more in the first or 8 meV in the second, and that gain is counted. One that runs out of steps may have up to 50 meV left. The size correction (after Kumagai and Oba) uses a static permittivity of 31 to 135 by axis. Of three sites it is on the one that is lowest at a charge of 0, by 0.06 and 0.07 eV in PBEsol. Its other charges were started only there, and on another site its levels may differ.", "An electron that might trap itself beside it wasn't sought. Only the nearest neighbours are listed, so longer bonds may be left out.", "The remaining notes are on the crystal's structure and ground state.", "The ground state's band edges weren't searched for again with spin–orbit coupling, so its gap with that may be too wide. The ground state's two gaps alone don't show whether spin–orbit coupling has inverted the bands.", "Without spin–orbit coupling, the gap in r²SCAN+rVV10 of a compound of Pb, Bi or Po can be far wider than the real one, as it is in PbTe and Bi₂Te₃.", "With spin–orbit coupling a gap in r²SCAN+rVV10 is usually too narrow, unless the bands are inverted, so it needn't be nearer the real one than the gap without."], "structure": {"cell": {"a": 11.912, "b": 4.034, "c": 12.282, "beta": 105.68}, "sites": [["Bi", "2e", 0.1757, 0.25, 0.4963], ["Sb", "2e", 0.3521, 0.25, 0.9323], ["Sb", "2e", 0.5865, 0.25, 0.6448], ["Sb", "2e", 0.9426, 0.25, 0.1678], ["Se", "2e", 0.1313, 0.25, 0.9836], ["Se", "2e", 0.2521, 0.25, 0.2946], ["Se", "2e", 0.5859, 0.25, 0.9066], ["Se", "2e", 0.6128, 0.25, 0.4397], ["Se", "2e", 0.7589, 0.25, 0.2428], ["Se", "2e", 0.975, 0.25, 0.6204]], "relaxed_in": "r²SCAN+rVV10", "starting_structure": "a calculated one from the Alexandria database"}, "values": {"host_band_gap_eV": 0.83, "stable_charges": [0], "transition_levels": []}, "ground_state": {"method": "r²SCAN+rVV10", "program": "our DFT code", "energy_above_hull_meV_per_atom": 23, "magnetic_order": "none"}, "notes_on_the_results": {"notes": ["VASP then ran HSE06 on one of the defect's structures and on the perfect cell, with the atoms held. Those are the states that were stable in r²SCAN or might become so, and the hybrid hasn't tested any other charge. The valence-band top is the perfect cell's highest level, moved by r²SCAN's step from its k-point to the true top, and the gap of 0.8 eV is HSE06's by our DFT code. These values leave out spin–orbit coupling, which narrows the ground state's gap by 0.24 eV.", "The defect is neutral at every Fermi level, with no level found in the gap. No positive state was found to be stable in the gap. No negative state was found to be stable in the gap.", "Counting from the valence-band top, the study from r²SCAN+rVV10's energies, in the same gap, has no level in the gap.", "At a charge of 0, it has 6 Se at 2.88 to 3.02 Å, where Sb had 6 Se at 2.78 to 2.98 Å."], "on_the_method": {"known_error": "This sort of defect wasn't checked systematically, but donors' levels deeper than 0.1 eV were 0.3 eV from measured ones on average, and anion vacancies' 0.5 eV."}}, "run_times": {"this_property": ["Our DFT code, r²SCAN single point, 2 runs (20 atoms): 9 s (18 k-points) and 41 s (72 k-points) on 4 vCPUs.", "Our DFT code, r²SCAN single point with band energies, 2 runs (20 atoms, 48 k-points): 61 s (bands at 26 k-points) and 90 s (bands at 101 k-points) on 4 vCPUs (Intel Xeon 6975P-C).", "Our DFT code, r²SCAN single point with band energies (20 atoms, 48 k-points, bands at 53 k-points): 3 s on one H100 GPU.", "Our DFT code, HSE06 single point with band energies (20 atoms, 36 k-points, bands at 7 k-points): 2.4 h on 32 vCPUs (Intel Xeon).", "Our DFT code, r²SCAN single point with band energies (20 atoms, 36 k-points, bands at 4 k-points): 65 s on 4 vCPUs (Intel Xeon).", "Our DFT code, r²SCAN DFPT Γ-point phonons, permittivity and Born charges with their ground state (20 atoms, 48 k-points, 144-point k-mesh for the density and further k-points of its own for the field's response): 6.9 min on 16 vCPUs (AMD EPYC).", "Our DFT code, r²SCAN DFPT Γ-point phonons with their ground state (20 atoms, 180 k-points): 5.4 min on 16 vCPUs (AMD EPYC).", "pydefect, finite-size charge corrections, 14 runs: 2 to 3 s each on 4 vCPUs (AMD EPYC), summing to 29 s.", "Its runs, timed or not, include those on the perfect crystal, and the semilocal search for the defect's structures."]}}